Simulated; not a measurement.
{"formula": "ScZr6N8", "space_group": "Fm-3m", "property": "optical response and colour of a metal", "method": {"name": "r²SCAN", "program": "dft", "known_error": "In our tests on 21 metals, its reflectance near 633 nm missed the measured one by 4 percentage points in the median, but by 19 to 28 in copper, TiN and AuAl₂, and in an earlier test by 38 in VN."}, "notes": ["The spectrum is that of independent particles, without local fields or spin–orbit coupling. The free electrons' damping isn't calculated, but taken as 0.1 eV. The transitions between bands are smeared by 0.1 eV, and their lifetimes, which would smooth peaks and dips, are left out.", "A reflectance is a flat surface's at normal incidence, and the colour is that of its mirror reflection in daylight. They and ε are means over polarisations. The film is free-standing and has that mean ε, and the sunlight is AM1.5G. The sphere is far smaller than the wavelength, and a value for a range is a mean over photon energy. The dip is the lowest clear local minimum from 390 to 750 nm, and its place is only rough.", "The lowest plasmon is taken as the first energy at which ε₁ rises through zero with an ε₂ under 2, or under 5 if that zero is sharp. The strongest peak of energy loss can lie far higher."], "values": {"unscreened_plasma_energy_of_free_electrons_eV": 5.44, "lowest_plasmon_eV": 1.77, "interband_onset_eV": null, "width_of_clear_window_above_plasmon_eV": 0.0, "reflectance_percent": {"450 nm": 23, "550 nm": 12, "633 nm": 18, "650 nm": 17}, "permittivity_at_633_nm": {"ε1": 1.2, "ε2": 3.1}, "dip_in_reflectance": {"wavelength_nm": 520, "reflectance_percent": 10}, "interband_ε2": {"0.5 eV": 0.92, "0.75 eV": 0.26, "1 eV": 0.15, "1.25 eV": 0.12, "1.5 eV": 0.15, "2 eV": 2.8, "3 eV": 6.9, "5 eV": 5.2}, "colour_CIELAB": {"L*": 44, "a*": 22, "b*": -17, "C*": 27}, "sunlight_absorbed_by_an_opaque_piece_percent": 46, "daylight_through_a_10_nm_film_percent": 78, "absorption_of_a_small_sphere_in_water_um2_per_um3": {"400 to 700 nm": 12, "700 to 1350 nm": 27}, "mean_interband_ε2_from_800_to_2500_nm": 0.24}, "structure": {"cell": {"a": 9.078}, "sites": [["Sc", "4a", 0, 0, 0], ["Zr", "24d", 0, 0.25, 0.25], ["N", "8c", 0.25, 0.25, 0.25], ["N", "24e", 0.2407, 0, 0]], "relaxed_in": "r²SCAN", "starting_structure": "a calculated one from the Alexandria database"}, "ground_state": {"method": "r²SCAN", "program": "dft", "energy_above_hull_meV_per_atom": 28, "magnetic_order": "none"}, "notes_on_the_results": {"notes": ["With the transitions between bands, the lowest plasmon lies at 1.77 eV, where the mean ε₁ rises through zero and ε₂, with the free electrons' part, is 1.7.", "Up to 8 eV, the mean ε₂ of the transitions between bands has local peaks of 2.8 at 2.0 eV and 7.0 at 4.2 eV. It is already over 1 at 0.3 eV, the lowest energy that is looked at, so no onset is given. But it falls under 1 higher up. Counting only energies below 5 eV, it stays there longest from 0.49 eV, and that stretch ends at 1.76 eV. It is over 1 at the plasmon, so no clear window, in which it would stay under 1, opens there.", "Between 0.5 and 5 eV, a small sphere of it in water absorbs with its most prominent peak at 1.59 eV, where its cross-section for each volume is 178 μm² per μm³ and ε is −3.4 + 0.95i. The sphere's plasmon needs ε₁ near −3.5 and a small ε₂."]}, "run_times": {"this_property": ["r²SCAN single point with independent-particle optics (15 atoms, 7×7×7 k-mesh, 95 empty bands): 20 min on 4 vCPUs (AMD EPYC)."]}}